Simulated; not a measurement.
{"formula": "Ta2V3Si", "space_group": "P6_3/mmc", "property": "surface energy and work function", "of": {"face": "(1 1 -2 0)", "terminations": ["Ta2VSi, with 2 V at 1.23 Å beneath it as cut", "2 V, with Ta2VSi at 1.23 Å beneath it as cut"]}, "method": {"name": "r²SCAN on a slab", "program": "dft", "known_error": "In our r²SCAN tests, work functions were 0.2 eV too low on average and up to 0.7 (37 faces of 16 crystals), and five elements' mean surface energies within 21% of measurement; compounds' are untested."}, "notes": ["The surface stress is rough: in our test on one face of a metal, it went from 0.8 to 1.9 N/m with the mesh and the thickness.", "The cut breaks 28.1 Ta–V (2.92 to 2.95 Å), 11.3 Ta–Si (2.88 Å), 11.3 V–V (2.40 to 2.52 Å), 5.6 Ta–Ta (3.02 Å) and 5.6 V–Si (2.54 Å) bonds per nm², for the two new faces together.", "The slab's two sides differ, so its energy and stress are their means, and any pair of numbers is in the order of the terminations.", "The slab is bare and stoichiometric. A learned potential (PET-OMat) chose its cut and starting positions, from which r²SCAN relaxed it, with its middle held. A reconstruction may have been missed, and no other thickness was tried.", "The values leave out spin–orbit coupling."], "values": {"mean_surface_energy_J_per_m2": 2.75, "work_function_eV": [3.91, 3.45], "mean_tensile_surface_stress_averaged_over_directions_N_per_m": 2.9, "outer_atoms_move_out_from_slab_middle_A": [{"Ta": -0.18, "V": 0.03, "Si": -0.11}, {"V": -0.11}]}, "structure": {"cell": {"a": 4.915, "c": 8.349}, "sites": [["Ta", "4f", "1/3", "2/3", 0.0616], ["V", "6h", 0.8292, 0.6584, 0.25], ["Si", "2a", 0, 0, 0]], "relaxed_in": "r²SCAN", "starting_structure": "a calculated one from the Materials Project", "slab": {"atoms": 60, "thickness_A": 12.3, "surface_cell": {"a": 8.35, "b": 8.51, "gamma": 90.0}}}, "ground_state": {"method": "r²SCAN", "program": "dft", "energy_above_hull_meV_per_atom": 36, "magnetic_order": "none"}, "notes_on_the_results": {"notes": ["Another cut of this face gives 2.66 J/m²."]}, "run_times": {"this_property": ["The learned potential PET-OMat, first guess at the structure, which DFT may not use (12 atoms): 12 s on 4 vCPUs (AMD EPYC).", "The learned potential PET-OMat, screening and relaxations of candidate slabs, 3 runs (at most 112 atoms): from 44 s (1 face) to 3.2 min (12 faces) on 16 vCPUs, summing to 5.7 min.", "r²SCAN relaxation in a fixed cell, 5 runs (cell with vacuum): from 35 s (24 atoms, 64 k-points, 6 steps) to 2.5 min (36 atoms, 40 k-points, 13 steps) on 16 vCPUs (AMD EPYC), summing to 8.3 min.", "r²SCAN single point, 6 runs: from 25 s (24 atoms, 121 k-points, cell with vacuum) to 97 s (72 atoms, 42 k-points, cell with vacuum) on 16 vCPUs (AMD EPYC), summing to 5.7 min.", "r²SCAN single point, 3 runs: from 27 s (12 atoms, 968 k-points) to 1.8 min (24 atoms, 672 k-points) on 4 vCPUs, summing to 3.5 min.", "Together these used 5.5 vCPU-hours.", "These runs were for 5 cuts of its faces together."]}}